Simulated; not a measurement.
{"formula": "BaCuSn3", "space_group": "I4mm", "property": "electric field gradients and quadrupole couplings", "method": {"name": "r²SCAN", "program": "dft", "known_error": "In our tests on 74 crystals, 83 quadrupole couplings of various elements lay typically 10% from the measured ones, and within 25% four times in five, though small ones can be far off."}, "notes": ["The gradients are for atoms at rest. Vzz is the tensor's principal value of largest size. A coupling is the size of eQVzz/h, for the isotope's tabulated quadrupole moment Q (Stone, IAEA, INDC(NDS)-0833, 2021). A site's number counts its element's sites in the structure's order.", "Spin–orbit coupling is left out, which can move the gradients at and beside Sn. In our tests it moved some heavy elements' by next to nothing, and Bi's in Bi₂Se₃ by over half."], "caution": "Some of these results are doubtful; see the notes after them.", "structure": {"cell": {"a": 4.943, "c": 11.015}, "sites": [["Ba", "2a", 0, 0, 0], ["Cu", "2a", 0, 0, 0.3511], ["Sn", "2a", 0, 0, 0.5904], ["Sn", "4b", 0, 0.5, 0.2518]], "relaxed_in": "r²SCAN", "starting_structure": "a calculated one from the Open Quantum Materials Database"}, "values": {"sites": {"Ba": {"Vzz_1e21_V_per_m2": 1.38, "asymmetry": 0.0, "isotope": "137Ba", "quadrupole_coupling_size_MHz": 7.85, "highest_NQR_line_MHz": 3.93}, "Cu": {"Vzz_1e21_V_per_m2": -0.74, "asymmetry": 0.0, "Vzz_axis": "along c (towards a neighbouring Sn)", "isotope": "63Cu", "quadrupole_coupling_size_MHz": 3.93, "highest_NQR_line_MHz": 1.96}, "Sn1": {"Vzz_1e21_V_per_m2": -6.8, "asymmetry": 0.0}, "Sn2": {"Vzz_1e21_V_per_m2": 14.4, "asymmetry": 0.65}}}, "ground_state": {"method": "r²SCAN", "program": "dft", "energy_above_hull_meV_per_atom": 0, "magnetic_order": "none"}, "notes_on_the_results": {"notes": ["At Cu, a coarser mesh of k-points changes the gradient by 8%.", "By Löwdin's projections, Cu's d orbitals hold 9.74 electrons, and dxy + dx²−y² − (dxz + dyz)/2 − dz² is −0.03, with z along the axis of Vzz. These counts move charge from anions to cations, so they compare only between sites with like neighbours, and to about 0.03 electron. A positive imbalance makes Vzz more positive, but uneven p orbitals, which aren't counted, often outweigh it.", "At Ba, Sn1 and Sn2, a coarser mesh of k-points may change the gradient by up to a quarter, or by 0.04 × 10²¹ V/m² where it is small."]}, "run_times": {"this_property": ["r²SCAN single point with electric field gradients (5 atoms, 3,200 k-points): 15 s on 16 vCPUs (AMD EPYC).", "r²SCAN single point with electric field gradients (5 atoms, 1,600 k-points): 34 s on 4 vCPUs (AMD EPYC).", "r²SCAN single point (5 atoms, 600 k-points): 18 s on 4 vCPUs (AMD EPYC).", "Together these used 7.5 vCPU-minutes."]}}